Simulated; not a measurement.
{"formula": "TbScGe", "space_group": "I4/mmm", "property": "plasma frequency and Fermi velocity", "method": {"name": "r²SCAN", "program": "Our DFT code and BoltzTraP2 26.3.1", "known_error": "In our tests on 28 metals, its plasma frequencies missed the measured ones by 13% in the median and were mostly too high, most of all in the magnets Fe and FeSn, at 1.7 and 2.6 times the measured."}, "notes": ["BoltzTraP2 interpolated the bands from 351 irreducible k-points. The sums over the Fermi surface are at 300 K, without spin–orbit coupling. The plasma frequency is Drude's, unscreened. All electrons are taken to have one mean free path λ, which isn't calculated. Correlations that make electrons heavier are left out.", "These are the figures of the magnetic order that is given, and can change much with that order.", "The remaining notes are on the crystal's structure and ground state.", "Tb is calculated as trivalent, with its 4f electrons held in the core, so their moment and levels are left out. Its PAW file is pslibrary's, regenerated with an added f projector that was set by agreement with VASP.", "r²SCAN can give a metal moments that are too large, or that the real one lacks, and can choose the wrong order."], "values": {"plasma_frequency_eV": 2.28, "rms_fermi_velocity_1e5_m_per_s": 2.92, "resistivity_times_mean_free_path_1e-16_ohm_m2": 29.5, "lowest_plasma_frequency_eV": 1.52, "highest_plasma_frequency_eV": 2.57, "resistivity_times_mean_free_path_along_best_axis_1e-16_ohm_m2": 23.3, "resistivity_times_mean_free_path_along_worst_axis_1e-16_ohm_m2": 63.9, "spin_polarisation_of_current_percent": 53}, "structure": {"cell": {"a": 4.238, "c": 15.565}, "sites": [["Tb", "4e", 0, 0, 0.1776], ["Sc", "4c", 0, 0.5, 0], ["Ge", "4e", 0, 0, 0.373]], "relaxed_in": "r²SCAN", "starting_structure": "a calculated one from the Materials Project"}, "ground_state": {"method": "r²SCAN", "program": "our DFT code", "energy_above_hull_meV_per_atom": 0, "magnetic_order_without_4f_moments": "ferromagnetic"}, "notes_on_the_results": {"notes": ["The plasma frequency is 2.57 eV in the ab plane and 1.52 along c, with a root mean square of 2.28.", "The resistivity times λ is 23.3 × 10⁻¹⁶ Ω m² in the ab plane and 63.9 along c, with a harmonic mean of 29.5.", "The mean plasma frequency is 1.99 eV for the majority spin and 1.10 eV for the minority spin, which add in squares. In these sums the two spins have 0.40 and 0.14 states per eV and atom, with root-mean-square velocities of 2.96 and 2.80 × 10⁵ m/s. With one relaxation time, the current's spin polarisation is 53%, in favour of the majority spin."]}, "run_times": {"this_property": ["Our DFT code, r²SCAN single point with band energies, 5 runs (6 atoms, 784 k-points, spin-polarised): from 13 s (bands at 60 k-points) to 29 s (bands at 320 k-points) on 16 vCPUs (AMD EPYC), summing to 1.8 min.", "BoltzTraP2, band interpolation and Boltzmann transport, 3 runs (6 atoms, 11 bands): from 5 s (60 irreducible k-points) to 7 s (351 irreducible k-points) on 4 vCPUs (AMD EPYC), summing to 17 s.", "Together these used 30 vCPU-minutes."]}}